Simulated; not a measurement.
{"formula": "Rb2PtCl4F2", "space_group": "I4/mmm", "property": "band gap", "method": {"name": "HSE06, without phonons or spin–orbit coupling, but for the values that name the coupling", "program": "dft", "known_error": "We have no test on such crystals, and in our tests on nine compounds of Pd, Pt or Ir without moments, none an oxide, fluoride or chloride, HSE06 missed the measured gap by 0.3 eV on average, either way."}, "notes": ["If this gap lies between the filled and the empty d levels of Pt, excitations within that shell can absorb light far below it.", "The change that spin–orbit coupling makes to the gap is from HSE06 made self-consistent with it.", "Coordinates of k are in the reciprocal axes of the conventional cell."], "structure": {"cell": {"a": 6.733, "c": 9.53}, "sites": [["Rb", "4d", 0, 0.5, 0.25], ["Pt", "2a", 0, 0, 0], ["Cl", "8h", 0.2434, 0.2434, 0], ["F", "4e", 0, 0, 0.2061]], "relaxed_in": "r²SCAN+rVV10", "starting_structure": "a calculated one, made by putting other elements into a structure from the Materials Project or the Crystallography Open Database and relaxing it with the learned potential PET-OMat"}, "values": {"band_gap_eV": 3.22, "gap_type": "direct", "valence_top_at": "zone-boundary point k = (0.5, 0.5, 0)", "conduction_bottom_at": "zone-boundary point k = (0.5, 0.5, 0)", "least_direct_gap_eV": 3.22, "band_gap_with_spin_orbit_eV": 3.14, "least_direct_gap_with_spin_orbit_eV": 3.14}, "ground_state": {"method": "r²SCAN+rVV10", "program": "dft", "energy_above_hull_meV_per_atom": 43, "band_gap_eV": 2.09, "band_gap_with_spin_orbit_eV": 1.94, "magnetic_order": "none"}, "run_times": {"this_property": ["HSE06 single point with band energies (9 atoms, 75 k-points, bands at 4 k-points): 18 s on 16 vCPUs (Intel Xeon).", "HSE06 single point (9 atoms, 16 k-points): 7 s on 16 vCPUs (Intel Xeon).", "HSE06+SOC single point (9 atoms, 16 k-points): 24 s on 16 vCPUs (Intel Xeon).", "Together these used 13 vCPU-minutes."]}}